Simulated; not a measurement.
{"formula": "Mg6Bi2AsN", "space_group": "Fm-3m", "property": "Seebeck coefficient against doping and temperature", "of": {"carriers": "holes"}, "method": {"name": "Boltzmann equation at a constant relaxation time, on HSE06's bands with spin–orbit coupling, as our own script fitted them to its levels and r²SCAN's", "program": "The DFT code and BoltzTraP2 26.3.1", "known_error": "In our tests on 16 doped crystals with gaps under 1 eV in r²SCAN, it missed 66 measured coefficients by 20 μV/K in the median, and nine in ten by under 70."}, "notes": ["BoltzTraP2 interpolated the bands from 61 k-points that symmetry leaves distinct, and misses further points near the edges by about 1 meV.", "The undoped values hang on the gap, and the coefficient above all on the assumption that electrons and holes have the same relaxation time. At 300 K they hold only for a perfect crystal, since a real one's defects can outnumber so few carriers.", "Each mass is that of one parabolic band with as many holes and the same conductivity or Seebeck coefficient. Those are of the holes alone, and count the undoped crystal's own among them.", "While one sign of carrier conducts, the coefficient depends on how the relaxation time changes with energy, and not on its length. The second set of values has scattering in proportion to the density of states, which in doped crystals missed measurements by more, nearly always falling short, and sometimes had the wrong sign.", "Doping only moves the Fermi level in the static crystal's bands, which is crude at 10²¹ per cm³. Phonon drag and polarons are left out, and whether the crystal can be so doped or so heated isn't calculated.", "The remaining notes are on the crystal's structure and ground state.", "The ground state's two gaps alone don't show whether spin–orbit coupling has inverted the bands.", "Without spin–orbit coupling, the gap in r²SCAN of a compound of Pb, Bi or Po can be far wider than the real one, as it is in PbTe and Bi₂Te₃.", "With spin–orbit coupling a gap in r²SCAN is usually too narrow, unless the bands are inverted, so it needn't be nearer the real one than the gap without."], "caution": "Some of these results are doubtful; see the notes after them.", "values": {"net_doping_per_cm3": [1e+18, 1e+19, 1e+20, 1e+21], "seebeck_coefficient_microvolt_per_K": {"300 K": [384, 197, 68, 52], "600 K": [441, 301, 145, 88], "900 K": [-16, 350, 219, 116]}, "seebeck_coefficient_with_scattering_by_density_of_states_microvolt_per_K": {"300 K": [319, 137, 19, -25], "600 K": [-173, 204, 58, -23], "900 K": [-213, -95, 95, -8]}, "conductivity_over_relaxation_time_1e18_per_ohm_m_s": {"300 K": [0.12, 1.1, 8.1, 46], "600 K": [0.097, 0.88, 7.1, 41], "900 K": [0.29, 0.7, 5.8, 36]}, "undoped_seebeck_coefficient_microvolt_per_K": {"300 K": -416, "600 K": -192, "900 K": -152}, "undoped_seebeck_coefficient_with_scattering_by_density_of_states_microvolt_per_K": {"300 K": -618, "600 K": -290, "900 K": -189}, "undoped_conductivity_over_relaxation_time_1e18_per_ohm_m_s": {"300 K": 0.0005, "600 K": 0.052, "900 K": 0.33}, "undoped_carriers_of_each_sign_per_cm3": {"300 K": 650000000000000.0, "600 K": 1.1e+17, "900 K": 1.2e+18}, "fermi_level_below_the_valence_band_top_eV": {"300 K": [-0.05, 0.02, 0.14, 0.39], "600 K": [-0.17, -0.05, 0.11, 0.35], "900 K": [-0.28, -0.14, 0.05, 0.31]}, "conductivity_mass_in_electron_masses": {"300 K": [0.23, 0.25, 0.35, 0.61], "600 K": [0.31, 0.32, 0.4, 0.68], "900 K": [0.42, 0.42, 0.48, 0.78]}, "seebeck_mass_in_electron_masses": {"300 K": [0.42, 0.43, 0.5, 1.7], "600 K": [0.51, 0.52, 0.63, 1.6], "900 K": [0.69, 0.7, 0.81, 1.4]}, "highest_power_factor_over_relaxation_time_1e10_W_per_m_K2_s": {"300 K": 12, "600 K": 32, "900 K": 49}, "doping_at_that_power_factor_per_cm3": {"300 K": 1e+21, "600 K": 1e+21, "900 K": 1e+21}, "seebeck_coefficient_at_that_power_factor_microvolt_per_K": {"300 K": 52, "600 K": 88, "900 K": 116}, "with_a_coefficient_of_at_least_100_microvolt_per_K": {"highest_power_factor_over_relaxation_time_1e10_W_per_m_K2_s": {"300 K": 4.7, "600 K": 26}, "doping_at_that_power_factor_per_cm3": {"300 K": 2e+19, "600 K": 5e+20}, "seebeck_coefficient_at_that_power_factor_microvolt_per_K": {"300 K": 146, "600 K": 100}}, "gap_of_these_bands_eV": 0.39}, "structure": {"cell": {"a": 9.37}, "sites": [["Mg", "24e", 0.273, 0, 0], ["Bi", "8c", 0.25, 0.25, 0.25], ["As", "4a", 0, 0, 0], ["N", "4b", 0.5, 0.5, 0.5]], "relaxed_in": "r²SCAN", "starting_structure": "a calculated one from the Alexandria database"}, "ground_state": {"method": "r²SCAN", "program": "dft", "energy_above_hull_meV_per_atom": 65, "magnetic_order": "none"}, "notes_on_the_results": {"notes": ["The bands are r²SCAN's, corrected by a fit to HSE06's own levels at 41 k-points. Near the edges the fit misses a point that is left out of it by about 1 meV, on average.", "The bands have a gap of 0.39 eV, against a gap of 0.33 eV in r²SCAN with spin–orbit coupling. HSE06 was made self-consistent on a thin k-mesh, which can widen a narrow gap by about 0.05 eV.", "Within 0.3 eV of their top, the valence bands have maxima at Γ (one valley, shared by 2 bands) and at X (3 valleys, 0.24 eV lower). Valleys with a barrier of under 15 meV between them count as one.", "The undoped crystal's own electrons and holes change the coefficient by 10 μV/K or more up to 10¹⁸ per cm³ at 600 K and up to 10¹⁹ at 900 K, and the second set's often at heavier doping and lower temperature too. Those values, of which some even have their sign reversed, hang on the gap, and on giving electrons and holes the same relaxation time.", "The highest power factor is sought among the dopings of 10¹⁷ to 10²¹ per cm³ that give the coefficient the carriers' own sign, and leave the Fermi level within 0.5 eV of the gap. At 300, 600 and 900 K it is still rising at one of those limits. At 300 and 600 K its coefficient is under 100 μV/K in size, so the carriers' own conduction of heat would leave a poor thermoelectric."]}, "run_times": {"this_property": ["r²SCAN+SOC single point with band energies, 4 runs (10 atoms, 5×5×5 k-mesh): from 4 s (bands at 13 k-points) to 18 s (bands at 16 k-points) on 16 vCPUs, summing to 43 s.", "r²SCAN+SOC single point with band energies, 3 runs (10 atoms, 5×5×5 k-mesh): from 19 s (bands at 3 k-points) to 25 s (bands at 4 k-points) on 4 vCPUs (Intel Xeon), summing to 65 s.", "Gaussian-process model of a hybrid's correction to the bands, 3 runs: 1 s each on 4 vCPUs (Intel Xeon), summing to 3 s.", "HSE06+SOC single point with band energies, 2 runs (10 atoms, 16 k-points, light settings): 42 s (bands at 17 k-points) and 44 s (bands at 21 k-points) on 16 vCPUs (AMD EPYC).", "BoltzTraP2, band interpolation and Boltzmann transport (10 atoms, 6 bands, 61 irreducible k-points): 4 s on 4 vCPUs (Intel Xeon).", "BoltzTraP2, band interpolation and search for valleys (10 atoms, 6 bands, 61 irreducible k-points): 7 s on 4 vCPUs (Intel Xeon).", "Together these used 40 vCPU-minutes."]}}